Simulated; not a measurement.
{"formula": "MgAg4Zn3", "space_group": "P4/mmm", "property": "electric field gradients and quadrupole couplings", "method": {"name": "r²SCAN", "program": "dft", "known_error": "In our tests on 74 crystals, 83 quadrupole couplings of various elements lay typically 10% from the measured ones, and within 25% four times in five, though small ones can be far off."}, "notes": ["The gradients are for atoms at rest. Vzz is the tensor's principal value of largest size. A coupling is the size of eQVzz/h, for the isotope's tabulated quadrupole moment Q (Stone, IAEA, INDC(NDS)-0833, 2021). A site's number counts its element's sites in the structure's order."], "caution": "Some of these results are doubtful; see the notes after them.", "values": {"sites": {"Mg": {"Vzz_1e21_V_per_m2": -0.13, "asymmetry": 0.0, "isotope": "25Mg", "quadrupole_coupling_size_MHz": 0.613, "highest_NQR_line_MHz": 0.184}, "Ag": {"Vzz_1e21_V_per_m2": -0.98, "asymmetry": 0.37}, "Zn1": {"Vzz_1e21_V_per_m2": -0.84, "asymmetry": 0.0, "Vzz_axis": "along c", "isotope": "67Zn", "quadrupole_coupling_size_MHz": 2.49, "highest_NQR_line_MHz": 0.746}, "Zn2": {"Vzz_1e21_V_per_m2": 0.92, "asymmetry": 0.0, "Vzz_axis": "along c", "isotope": "67Zn", "quadrupole_coupling_size_MHz": 2.71, "highest_NQR_line_MHz": 0.812}, "Zn3": {"Vzz_1e21_V_per_m2": 0.64, "asymmetry": 0.0, "Vzz_axis": "along c", "isotope": "67Zn", "quadrupole_coupling_size_MHz": 1.9, "highest_NQR_line_MHz": 0.569}}}, "structure": {"cell": {"a": 4.439, "c": 6.503}, "sites": [["Mg", "1a", 0, 0, 0], ["Ag", "4i", 0, 0.5, 0.2589], ["Zn", "1b", 0, 0, 0.5], ["Zn", "1c", 0.5, 0.5, 0], ["Zn", "1d", 0.5, 0.5, 0.5]], "relaxed_in": "r²SCAN", "starting_structure": "a calculated one from the Alexandria database"}, "ground_state": {"method": "r²SCAN", "program": "dft", "energy_above_hull_meV_per_atom": 12, "magnetic_order": "none"}, "notes_on_the_results": {"notes": ["At Zn3, a coarser mesh of k-points changes the gradient by 9%.", "At Mg and Ag, a coarser mesh of k-points may change the gradient by up to a quarter, or by 0.04 × 10²¹ V/m² where it is small."]}, "run_times": {"this_property": ["r²SCAN single point with electric field gradients (8 atoms, 3,042 k-points): 14 s on 16 vCPUs (AMD EPYC).", "r²SCAN single point with electric field gradients (8 atoms, 1,372 k-points): 27 s on 4 vCPUs (AMD EPYC).", "Together these used 5.5 vCPU-minutes."]}}